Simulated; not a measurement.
{"formula": "K2AcScTe4", "space_group": "P2/m", "property": "refractive index and optical absorption", "method": {"name": "r²SCAN+rVV10 by independent particles, moved to HSE06's gap, without excitons, local fields, phonons or spin–orbit coupling", "program": "dft", "known_error": "In our tests on 54 crystals with direct gaps over 1.2 eV, it missed the refractive index measured below the gap by 3% on average, while Abbe numbers were about a quarter too high, and absorption near the edge was often only half the measured."}, "notes": ["If p, d or f levels of Te form a band edge, spin–orbit coupling mixes them, which can brighten a weak or forbidden transition, though not one that parity forbids, and can shrink the spread between polarisations.", "The onsets share the error of HSE06's gap. In our tests on 150 semiconductors to which it gave 1 to 4 eV, HSE06 missed the measured gap by 0.3 eV on average, and was up to about 1 eV too narrow in ionic ones.", "The remaining notes are on the crystal's structure and ground state.", "The gap in r²SCAN+rVV10 is typically 20 to 30% too narrow, by our tests.", "With spin–orbit coupling a gap in r²SCAN+rVV10 is usually too narrow, so it needn't be nearer the real one than the gap without."], "caution": "Some of these results are doubtful; see the notes after them.", "values": {"refractive_index_at_long_wavelengths": 2.5, "electronic_permittivity": 6.24, "refractive_index_at_589_nm": 2.89, "refractive_index_at_589_nm_by_polarisation": {"perpendicular to the ab plane": 2.61, "along b": 3.0, "along a": 3.02}, "birefringence_at_long_wavelengths": 0.197, "birefringence_at_589_nm": 0.412, "abbe_number": null, "onset_of_direct_absorption_at_1_per_μm_eV": 2.41, "onset_above_band_gap_eV": 0.5, "onset_of_direct_absorption_at_10_per_μm_eV": 2.61, "direct_absorption_at_589_nm_per_μm": 0.18, "efficiency_of_an_ideal_solar_cell_0.5_μm_thick_by_direct_absorption_percent": 13.5}, "structure": {"cell": {"a": 7.932, "b": 4.551, "c": 8.522, "beta": 107.83}, "sites": [["K", "1a", 0, 0, 0], ["K", "1e", 0.5, 0.5, 0], ["Sc", "1f", 0, 0.5, 0.5], ["Ac", "1g", 0.5, 0, 0.5], ["Te", "2m", 0.2106, 0, 0.7055], ["Te", "2n", 0.2322, 0.5, 0.2806]], "relaxed_in": "r²SCAN+rVV10", "starting_structure": "a calculated one from the Alexandria database"}, "ground_state": {"method": "r²SCAN+rVV10", "program": "dft", "energy_above_hull_meV_per_atom": 48, "magnetic_order": "none"}, "notes_on_the_results": {"notes": ["Every transition is moved up by 0.47 eV, which makes the least direct gap 1.92 eV, as in HSE06. That is also its band gap, to within 0.02 eV.", "The transition across r²SCAN+rVV10's least direct gap, at Γ, is weak: its Kane energy 2|p|²/m is 0.01 eV, as a mean over polarisations. The first transition at that point whose mean Kane energy is 1 eV or more lies 0.62 eV higher.", "Direct absorption that is under 1 per μm, but can still matter in a thick piece, begins at the least direct gap of 1.92 eV.", "Some polarisation reaches 1 per μm at 2.24 eV, and at 2.61 eV all of them do, a spread of 0.37 eV. The first polarisation lies along b and the last nearly perpendicular to the ab plane, 90° apart.", "Up to 9 eV, the mean ε₂, smoothed by 0.1 eV, has peaks of 7.8 at 2.9 eV, 5.9 at 3.9 eV, 6.2 at 5.0 eV and 7.8 at 6.3 eV.", "Light of 589 nm lies above the direct gap, so the index there is the real part of a complex one, which we haven't tested and which can change fast with the wavelength. The mean index rises by 0.7651 from 656 to 486 nm, for an Abbe number of 2.5, which doesn't count, since the crystal absorbs at or near those wavelengths.", "Sunlight (AM1.5G) offers 16.7 mA/cm² above the band gap of 1.91 eV, of which a film 500 nm thick on a mirror, with no reflection at its front, absorbs 9.2. With only the radiative loss of a perfect absorber with that gap, a film's efficiency would be 13.5%.", "Spin–orbit coupling, which is left out, narrows the least direct gap by 0.30 eV, and may move the onsets by as much. The absorption at 589 nm could then be much stronger."]}, "run_times": {"this_property": ["HSE06 single point with band energies (8 atoms, 54 k-points, bands at 6 k-points): 25 s on 32 vCPUs (Intel Xeon).", "r²SCAN+rVV10 single point with independent-particle optics, 2 runs (8 atoms, 54 k-points): 41 s (1 k-point for the optics, 32 empty bands) and 16 min (67 empty bands, k·p interpolation between the k-points) on 4 vCPUs (Intel Xeon).", "Together these used 82 vCPU-minutes."]}}